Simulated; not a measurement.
{"material": "amorphous Ba₀.₅Ge₀.₅O₁.₀₉N₀.₂₇ on GaN", "family": "amorphous insulators on GaN and silicon carbide", "design": {"channel": "GaN", "host": "Ba", "guest": "Ge", "share": 0.5, "nitrogen": 0.2}, "what": "one periodic stack of amorphous Ba₀.₅Ge₀.₅O₁.₀₉N₀.₂₇ and GaN(0001), with two interfaces", "formula": "Ba23Ga120Ge23H18N134O57", "method": "Quenched from the melt with the learned potential PET-MAD, and partly relaxed in r²SCAN with the channel's inner planes held. The barriers use this stack's line-up, HSE06 edges for the channel, and dielectric-dependent PBE0 edges for the vibrating glass. The channel is two mirrored halves, whose backs are capped with hydrogen and face each other across a gap.", "check_against_measurements": {"summary": "Barriers for holes were compared with 18 photoemission values from three groups, mostly of simple oxides on GaN. A change of insulator within one group's values was 0.63 eV off, against 1.03 eV for predicting no change, but among the metal oxides alone it was hardly better than predicting no change. Barriers for electrons failed the same check (1.6 eV off, no better than no change), and oxynitrides, the interface's own dipole and the other properties are unchecked.", "properties": {"barrier for holes": {"bar": "missed, with an error in a change of 0.63 eV, where 0.5 was allowed and predicting no change gives 1.03", "least_change_taken_as_resolved": "0.65 eV"}}, "failed": {"barrier for electrons": "an error in a change of 1.63 eV, against a bar of 0.50 and 1.60 for predicting no change"}}, "known_limit": "Against 12 measured cases on GaN and SiC, ten of this method's conduction edges were within about 0.8 eV, as often high as low. MgO's was about 3 eV too low, and that of an oxide of Al and Ti 1.5 eV too high. So a change in the barrier for electrons between insulators was no better than predicting none.", "caveats": ["By our own rule, a cell is partly crystallised if its cations' strongest Bragg peak is over half a perfect crystal's. Glassy ones have 0.15 to 0.4 of it, and some lie between.", "The hybrid's gaps of these glasses can miss those of real films by about 2 eV either way. Silica's is 9.9 eV against a measured 8.9 (Afanas'ev and Stesmans, 2000), and MgO's barriers on GaN are 2.3 eV for holes and 0.1 for electrons, against a measured 1.2 and 2.8 (Supardan and colleagues, 2019)."], "quench_ps": 13.8, "partly_crystallised": false, "strongest_bragg_peak_of_the_cations": 0.223, "barriers_ev": {"electrons": null, "holes": null}, "r2scan_gap_at_one_k_point_ev": 0.036, "largest_force_left_ev_angstrom": 0.461, "structure_from_learned_potential": {"lattice_angstrom": [[9.567, 5.524, 0.0], [-9.567, 5.524, 0.0], [0.0, 0.0, 51.405]], "sites_fractional": [["Ga", 0.0037, 0.5014, 0.5453], ["Ga", 0.1722, 0.8366, 0.5471], ["Ga", 0.0044, 0.0054, 0.5453], ["Ga", 0.1728, 0.3382, 0.5451], ["Ga", 0.3385, 0.6695, 0.5467], ["Ga", 0.3358, 0.1688, 0.5427], ["Ga", 0.5042, 0.5021, 0.5451], ["Ga", 0.6705, 0.8354, 0.5448], ["Ga", 0.5059, 0.0019, 0.5439], ["Ga", 0.6703, 0.3349, 0.5459], ["Ga", 0.8362, 0.6667, 0.5446], ["Ga", 0.8367, 0.1698, 0.5433], ["N", 0.1719, 0.6702, 0.5348], ["N", 0.336, 0.9999, 0.5328], ["N", 0.1693, 0.1703, 0.5327], ["N", 0.3374, 0.5037, 0.5336], ["N", 0.5029, 0.8338, 0.5333], ["N", 0.5051, 0.3365, 0.5335], ["N", 0.6707, 0.6683, 0.5331], ["N", 0.8359, 0.0009, 0.533], ["N", 0.6702, 0.1702, 0.5329], ["N", 0.8365, 0.5003, 0.5329], ["N", 0.0053, 0.837, 0.5349], ["N", 0.0059, 0.3373, 0.533], ["Ga", 0.1678, 0.6674, 0.4957], ["Ga", 0.3331, 0.9991, 0.4948], ["Ga", 0.1665, 0.1672, 0.4947], ["Ga", 0.3337, 0.5006, 0.4952], ["Ga", 0.5, 0.8328, 0.495], ["Ga", 0.5014, 0.3344, 0.4949], ["Ga", 0.6671, 0.6668, 0.4949], ["Ga", 0.8335, 0.9996, 0.4948], ["Ga", 0.667, 0.1675, 0.4947], ["Ga", 0.8336, 0.4997, 0.495], ["Ga", 0.0012, 0.834, 0.4955], ["Ga", 0.0012, 0.3344, 0.4948], ["N", 0.0, 0.5, 0.4828], ["N", 0.1667, 0.8333, 0.4828], ["N", 0.0, 0.0, 0.4828], ["N", 0.1667, 0.3333, 0.4828], ["N", 0.3333, 0.6667, 0.4828], ["N", 0.3333, 0.1667, 0.4828], ["N", 0.5, 0.5, 0.4828], ["N", 0.6667, 0.8333, 0.4828], ["N", 0.5, 0.0, 0.4828], ["N", 0.6667, 0.3333, 0.4828], ["N", 0.8333, 0.6667, 0.4828], ["N", 0.8333, 0.1667, 0.4828], ["Ga", 0.0, 0.5, 0.4448], ["Ga", 0.1667, 0.8333, 0.4448], ["Ga", 0.0, 0.0, 0.4448], ["Ga", 0.1667, 0.3333, 0.4448], ["Ga", 0.3333, 0.6667, 0.4448], ["Ga", 0.3333, 0.1667, 0.4448], ["Ga", 0.5, 0.5, 0.4448], ["Ga", 0.6667, 0.8333, 0.4448], ["Ga", 0.5, 0.0, 0.4448], ["Ga", 0.6667, 0.3333, 0.4448], ["Ga", 0.8333, 0.6667, 0.4448], ["Ga", 0.8333, 0.1667, 0.4448], ["N", 0.1667, 0.6667, 0.4323], ["N", 0.3333, 1.0, 0.4323], ["N", 0.1667, 0.1667, 0.4323], ["N", 0.3333, 0.5, 0.4323], ["N", 0.5, 0.8333, 0.4323], ["N", 0.5, 0.3333, 0.4323], ["N", 0.6667, 0.6667, 0.4323], ["N", 0.8333, 1.0, 0.4323], ["N", 0.6667, 0.1667, 0.4323], ["N", 0.8333, 0.5, 0.4323], ["N", 0.0, 0.8333, 0.4323], ["N", 1.0, 0.3333, 0.4323], ["Ga", 0.1667, 0.6667, 0.3942], ["Ga", 0.3333, 1.0, 0.3942], ["Ga", 0.1667, 0.1667, 0.3942], ["Ga", 0.3333, 0.5, 0.3942], ["Ga", 0.5, 0.8333, 0.3942], ["Ga", 0.5, 0.3333, 0.3942], ["Ga", 0.6667, 0.6667, 0.3942], ["Ga", 0.8333, 1.0, 0.3942], ["Ga", 0.6667, 0.1667, 0.3942], ["Ga", 0.8333, 0.5, 0.3942], ["Ga", 0.0, 0.8333, 0.3942], ["Ga", 1.0, 0.3333, 0.3942], ["N", 0.0, 0.5, 0.3818], ["N", 0.1667, 0.8333, 0.3818], ["N", 0.0, 0.0, 0.3818], ["N", 0.1667, 0.3333, 0.3818], ["N", 0.3333, 0.6667, 0.3818], ["N", 0.3333, 0.1667, 0.3818], ["N", 0.5, 0.5, 0.3818], ["N", 0.6667, 0.8333, 0.3818], ["N", 0.5, 0.0, 0.3818], ["N", 0.6667, 0.3333, 0.3818], ["N", 0.8333, 0.6667, 0.3818], ["N", 0.8333, 0.1667, 0.3818], ["Ga", 0.0, 0.5, 0.3437], ["Ga", 0.1667, 0.8333, 0.3437], ["Ga", 0.0, 0.0, 0.3437], ["Ga", 0.1667, 0.3333, 0.3437], ["Ga", 0.3333, 0.6667, 0.3437], ["Ga", 0.3333, 0.1667, 0.3437], ["Ga", 0.5, 0.5, 0.3437], ["Ga", 0.6667, 0.8333, 0.3437], ["Ga", 0.5, 0.0, 0.3437], ["Ga", 0.6667, 0.3333, 0.3437], ["Ga", 0.8333, 0.6667, 0.3437], ["Ga", 0.8333, 0.1667, 0.3437], ["N", 0.1667, 0.6667, 0.3313], ["N", 0.3333, 1.0, 0.3313], ["N", 0.1667, 0.1667, 0.3313], ["N", 0.3333, 0.5, 0.3313], ["N", 0.5, 0.8333, 0.3313], ["N", 0.5, 0.3333, 0.3313], ["N", 0.6667, 0.6667, 0.3313], ["N", 0.8333, 1.0, 0.3313], ["N", 0.6667, 0.1667, 0.3313], ["N", 0.8333, 0.5, 0.3313], ["N", 0.0, 0.8333, 0.3313], ["N", 1.0, 0.3333, 0.3313], ["H", 0.3333, 1.0, 0.3114], ["H", 0.1667, 0.1667, 0.3114], ["H", 0.3333, 0.5, 0.3114], ["H", 0.5, 0.8333, 0.3114], ["H", 0.6667, 0.6667, 0.3114], ["H", 0.6667, 0.1667, 0.3114], ["H", 0.8333, 0.5, 0.3114], ["H", 0.0, 0.8333, 0.3114], ["H", 1.0, 0.3333, 0.3114], ["Ga", 0.995, 0.4989, 0.0005], ["Ga", 0.1663, 0.8329, 0.9993], ["Ga", 0.9981, 0.9989, 0.0071], ["Ga", 0.1661, 0.3346, 0.999], ["Ga", 0.3287, 0.6666, 0.0002], ["Ga", 0.3335, 0.1642, 0.0006], ["Ga", 0.4974, 0.4974, 0.0024], ["Ga", 0.6609, 0.8278, 0.0014], ["Ga", 0.5018, 0.0019, 0.0012], ["Ga", 0.6671, 0.3337, 0.9988], ["Ga", 0.8261, 0.6616, 0.0005], ["Ga", 0.8342, 0.1674, 0.0012], ["N", 0.1633, 0.6665, 0.013], ["N", 0.3312, 0.9979, 0.0123], ["N", 0.1657, 0.167, 0.0127], ["N", 0.3311, 0.5007, 0.0124], ["N", 0.4965, 0.8319, 0.0127], ["N", 0.4997, 0.3311, 0.0126], ["N", 0.6629, 0.664, 0.014], ["N", 0.8295, 0.9962, 0.0128], ["N", 0.6677, 0.1689, 0.0134], ["N", 0.8297, 0.4984, 0.0133], ["N", 0.9975, 0.8304, 0.0119], ["N", 0.0021, 0.3343, 0.0123], ["Ga", 0.1662, 0.6664, 0.0506], ["Ga", 0.3331, 0.9994, 0.0505], ["Ga", 0.1686, 0.169, 0.0513], ["Ga", 0.3329, 0.5005, 0.0506], ["Ga", 0.499, 0.8329, 0.0507], ["Ga", 0.5013, 0.3331, 0.0506], ["Ga", 0.6665, 0.6662, 0.0513], ["Ga", 0.8311, 0.9997, 0.0515], ["Ga", 0.6667, 0.1678, 0.0508], ["Ga", 0.8325, 0.4989, 0.0507], ["Ga", 0.9999, 0.8307, 0.0511], ["Ga", 0.0008, 0.3341, 0.0504], ["N", 0.0, 0.5, 0.063], ["N", 0.1667, 0.8333, 0.063], ["N", 0.0, 0.0, 0.063], ["N", 0.1667, 0.3333, 0.063], ["N", 0.3333, 0.6667, 0.063], ["N", 0.3333, 0.1667, 0.063], ["N", 0.5, 0.5, 0.063], ["N", 0.6667, 0.8333, 0.063], ["N", 0.5, 0.0, 0.063], ["N", 0.6667, 0.3333, 0.063], ["N", 0.8333, 0.6667, 0.063], ["N", 0.8333, 0.1667, 0.063], ["Ga", 0.0, 0.5, 0.101], ["Ga", 0.1667, 0.8333, 0.101], ["Ga", 0.0, 0.0, 0.101], ["Ga", 0.1667, 0.3333, 0.101], ["Ga", 0.3333, 0.6667, 0.101], ["Ga", 0.3333, 0.1667, 0.101], ["Ga", 0.5, 0.5, 0.101], ["Ga", 0.6667, 0.8333, 0.101], ["Ga", 0.5, 0.0, 0.101], ["Ga", 0.6667, 0.3333, 0.101], ["Ga", 0.8333, 0.6667, 0.101], ["Ga", 0.8333, 0.1667, 0.101], ["N", 0.1667, 0.6667, 0.1135], ["N", 0.3333, 1.0, 0.1135], ["N", 0.1667, 0.1667, 0.1135], ["N", 0.3333, 0.5, 0.1135], ["N", 0.5, 0.8333, 0.1135], ["N", 0.5, 0.3333, 0.1135], ["N", 0.6667, 0.6667, 0.1135], ["N", 0.8333, 1.0, 0.1135], ["N", 0.6667, 0.1667, 0.1135], ["N", 0.8333, 0.5, 0.1135], ["N", 0.0, 0.8333, 0.1135], ["N", 1.0, 0.3333, 0.1135], ["Ga", 0.1667, 0.6667, 0.1516], ["Ga", 0.3333, 1.0, 0.1516], ["Ga", 0.1667, 0.1667, 0.1516], ["Ga", 0.3333, 0.5, 0.1516], ["Ga", 0.5, 0.8333, 0.1516], ["Ga", 0.5, 0.3333, 0.1516], ["Ga", 0.6667, 0.6667, 0.1516], ["Ga", 0.8333, 1.0, 0.1516], ["Ga", 0.6667, 0.1667, 0.1516], ["Ga", 0.8333, 0.5, 0.1516], ["Ga", 0.0, 0.8333, 0.1516], ["Ga", 1.0, 0.3333, 0.1516], ["N", 0.0, 0.5, 0.164], ["N", 0.1667, 0.8333, 0.164], ["N", 0.0, 0.0, 0.164], ["N", 0.1667, 0.3333, 0.164], ["N", 0.3333, 0.6667, 0.164], ["N", 0.3333, 0.1667, 0.164], ["N", 0.5, 0.5, 0.164], ["N", 0.6667, 0.8333, 0.164], ["N", 0.5, 0.0, 0.164], ["N", 0.6667, 0.3333, 0.164], ["N", 0.8333, 0.6667, 0.164], ["N", 0.8333, 0.1667, 0.164], ["Ga", 0.0, 0.5, 0.2021], ["Ga", 0.1667, 0.8333, 0.2021], ["Ga", 0.0, 0.0, 0.2021], ["Ga", 0.1667, 0.3333, 0.2021], ["Ga", 0.3333, 0.6667, 0.2021], ["Ga", 0.3333, 0.1667, 0.2021], ["Ga", 0.5, 0.5, 0.2021], ["Ga", 0.6667, 0.8333, 0.2021], ["Ga", 0.5, 0.0, 0.2021], ["Ga", 0.6667, 0.3333, 0.2021], ["Ga", 0.8333, 0.6667, 0.2021], ["Ga", 0.8333, 0.1667, 0.2021], ["N", 0.1667, 0.6667, 0.2145], ["N", 0.3333, 1.0, 0.2145], ["N", 0.1667, 0.1667, 0.2145], ["N", 0.3333, 0.5, 0.2145], ["N", 0.5, 0.8333, 0.2145], ["N", 0.5, 0.3333, 0.2145], ["N", 0.6667, 0.6667, 0.2145], ["N", 0.8333, 1.0, 0.2145], ["N", 0.6667, 0.1667, 0.2145], ["N", 0.8333, 0.5, 0.2145], ["N", 0.0, 0.8333, 0.2145], ["N", 1.0, 0.3333, 0.2145], ["H", 0.3333, 1.0, 0.2344], ["H", 0.1667, 0.1667, 0.2344], ["H", 0.3333, 0.5, 0.2344], ["H", 0.5, 0.8333, 0.2344], ["H", 0.6667, 0.6667, 0.2344], ["H", 0.6667, 0.1667, 0.2344], ["H", 0.8333, 0.5, 0.2344], ["H", 0.0, 0.8333, 0.2344], ["H", 1.0, 0.3333, 0.2344], ["O", 0.3965, 0.5716, 0.8647], ["Ba", 0.4934, 0.8319, 0.9311], ["Ge", 0.5865, 0.228, 0.8463], ["O", 0.3359, 0.1565, 0.5788], ["Ge", 0.8322, 0.5078, 0.9492], ["O", 0.5108, 0.8405, 0.8075], ["O", 0.5808, 0.3724, 0.8594], ["Ba", 0.3802, 0.6999, 0.7647], ["O", 0.6587, 0.8186, 0.5813], ["O", 0.9791, 0.1851, 0.6252], ["O", 0.6616, 0.5845, 0.6982], ["O", 0.8607, 0.5133, 0.627], ["Ba", 0.391, 0.4161, 0.8265], ["N", 0.8414, 0.5524, 0.915], ["Ge", 0.1246, 0.2795, 0.7829], ["N", 0.0667, 0.8291, 0.754], ["O", 0.3289, 0.7106, 0.6653], ["Ba", 0.9906, 0.0165, 0.8376], ["Ge", 0.6559, 0.8226, 0.8159], ["O", 0.9951, 0.5089, 0.5817], ["O", 0.489, 0.4854, 0.9648], ["O", 0.7676, 0.2643, 0.8413], ["Ba", 0.0061, 0.3721, 0.7324], ["Ge", 0.1482, 0.6651, 0.9522], ["O", 0.5251, 0.092, 0.8694], ["N", 0.9676, 0.4102, 0.8847], ["Ge", 0.5112, 0.6684, 0.594], ["Ba", 0.6976, 0.1631, 0.617], ["O", 0.69, 0.3483, 0.5829], ["O", 0.2409, 0.5767, 0.7178], ["N", 0.0407, 0.532, 0.8288], ["Ba", 0.8048, 0.0981, 0.8835], ["Ge", 0.1382, 0.882, 0.7224], ["O", 0.0897, 0.6032, 0.773], ["O", 0.0594, 0.7114, 0.8736], ["O", 0.4327, 0.8563, 0.7131], ["Ge", 0.3594, 0.0216, 0.5912], ["O", 0.6966, 0.8813, 0.8491], ["O", 0.8584, 0.3146, 0.6861], ["O", 0.1951, 0.8404, 0.8274], ["O", 0.8375, 0.6495, 0.581], ["Ba", 0.5729, 0.289, 0.9069], ["N", 0.688, 0.3304, 0.9611], ["O", 0.6468, 0.0461, 0.6664], ["O", 0.5952, 0.1599, 0.7134], ["N", 0.6175, 0.6436, 0.8112], ["O", 0.3158, 0.0327, 0.7246], ["Ba", 0.9015, 0.9655, 0.7487], ["Ba", 0.3829, 0.0114, 0.668], ["O", 0.1645, 0.3263, 0.5823], ["Ba", 0.3545, 0.3118, 0.6147], ["O", 0.1653, 0.8267, 0.9629], ["N", 0.11, 0.8008, 0.6687], ["Ba", 0.1101, 0.9463, 0.9144], ["Ba", 0.8506, 0.8305, 0.6123], ["Ge", 0.0399, 0.6961, 0.8379], ["O", 0.5308, 0.0209, 0.9661], ["O", 0.6615, 0.1143, 0.921], ["Ge", 0.6882, 0.1665, 0.9533], ["Ge", 0.4619, 0.0095, 0.7297], ["O", 0.0029, 0.0359, 0.8891], ["Ba", 0.1755, 0.6576, 0.6187], ["Ba", 0.6657, 0.6414, 0.8722], ["N", 0.2408, 0.4705, 0.7921], ["Ge", 0.8406, 0.5026, 0.5934], ["N", 0.9899, 0.5209, 0.9641], ["Ba", 0.2803, 0.0173, 0.7899], ["Ba", 0.3894, 0.8031, 0.8511], ["O", 0.1736, 0.1785, 0.803], ["Ba", 0.6049, 0.754, 0.6745], ["Ge", 0.3352, 0.3232, 0.9517], ["O", 0.1926, 0.3341, 0.9634], ["O", 0.0486, 0.9565, 0.7061], ["Ge", 0.0764, 0.4758, 0.7968], ["O", 0.2055, 0.8602, 0.5848], ["N", 0.7921, 0.6373, 0.9643], ["O", 0.892, 0.5291, 0.731], ["O", 0.8281, 0.1539, 0.966], ["N", 0.139, 0.7666, 0.6959], ["O", 0.8518, 0.1763, 0.5794], ["Ba", 0.6971, 0.1258, 0.7947], ["O", 0.4975, 0.5117, 0.5816], ["O", 0.4106, 0.082, 0.6229], ["Ge", 0.9525, 0.3775, 0.8501], ["O", 0.6041, 0.6651, 0.9199], ["O", 0.6363, 0.7868, 0.9664], ["O", 0.1102, 0.211, 0.7514], ["O", 0.1575, 0.6653, 0.9176], ["O", 0.8939, 0.9018, 0.6612], ["O", 0.5058, 0.015, 0.5801], ["Ge", 0.7274, 0.1445, 0.694], ["Ge", 0.9891, 0.5696, 0.8972], ["N", 0.7964, 0.5819, 0.7756], ["O", 0.0036, 0.031, 0.5818], ["Ge", 0.2729, 0.7093, 0.6966], ["O", 0.5073, 0.1823, 0.8159], ["O", 0.3301, 0.1747, 0.9651], ["N", 0.9619, 0.2956, 0.7862], ["O", 0.3028, 0.6713, 0.9641], ["O", 0.345, 0.3038, 0.9189], ["O", 0.544, 0.6654, 0.627], ["Ge", 0.9591, 0.6397, 0.7583], ["Ba", 0.8616, 0.5582, 0.6782], ["O", 0.4838, 0.9957, 0.7621], ["Ge", 0.0594, 0.9354, 0.671], ["Ge", 0.7791, 0.6481, 0.8054], ["Ba", 0.2044, 0.3909, 0.8907], ["O", 0.7995, 0.9441, 0.7969], ["O", 0.3579, 0.6691, 0.584], ["Ge", 0.0029, 0.1845, 0.592], ["Ge", 0.647, 0.6479, 0.951], ["Ba", 0.0157, 0.1901, 0.6713], ["N", 0.8871, 0.7125, 0.8334], ["Ba", 0.6211, 0.4397, 0.7339], ["O", 0.0187, 0.2626, 0.8489], ["O", 0.19, 0.102, 0.6604], ["O", 0.81, 0.0791, 0.714]]}, "structure_after_r2scan": {"lattice_angstrom": [[9.567, 5.524, 0.0], [-9.567, 5.524, 0.0], [0.0, 0.0, 51.405]], "sites_fractional": [["Ga", 0.0034, 0.5011, 0.5453], ["Ga", 0.1727, 0.8366, 0.5475], ["Ga", 0.0036, 0.0047, 0.5456], ["Ga", 0.1716, 0.3368, 0.5455], ["Ga", 0.3373, 0.6684, 0.5469], ["Ga", 0.3351, 0.1678, 0.5431], ["Ga", 0.5028, 0.5006, 0.5455], ["Ga", 0.6689, 0.8339, 0.5448], ["Ga", 0.5056, 0.0015, 0.5442], ["Ga", 0.6699, 0.3343, 0.5457], ["Ga", 0.8358, 0.666, 0.5446], ["Ga", 0.836, 0.1688, 0.5441], ["N", 0.1716, 0.6701, 0.5347], ["N", 0.3359, 0.9996, 0.5328], ["N", 0.1687, 0.1694, 0.5328], ["N", 0.3362, 0.5025, 0.5335], ["N", 0.5018, 0.8331, 0.5332], ["N", 0.5042, 0.3357, 0.5334], ["N", 0.6697, 0.6669, 0.5331], ["N", 0.835, 0.0, 0.533], ["N", 0.6705, 0.1696, 0.5328], ["N", 0.8364, 0.5002, 0.5327], ["N", 0.0053, 0.8368, 0.5349], ["N", 0.0049, 0.3362, 0.5331], ["Ga", 0.1678, 0.6676, 0.4958], ["Ga", 0.3332, 0.9992, 0.4949], ["Ga", 0.1664, 0.1672, 0.4948], ["Ga", 0.3334, 0.5004, 0.4953], ["Ga", 0.4998, 0.8328, 0.4951], ["Ga", 0.5012, 0.3343, 0.4951], ["Ga", 0.6669, 0.6665, 0.4951], ["Ga", 0.8334, 0.9997, 0.495], ["Ga", 0.6671, 0.1674, 0.4948], ["Ga", 0.8336, 0.4997, 0.4949], ["Ga", 0.0013, 0.8341, 0.4957], ["Ga", 0.001, 0.3341, 0.495], ["N", 0.0, 0.5, 0.4828], ["N", 0.1667, 0.8333, 0.4828], ["N", 0.0, 0.0, 0.4828], ["N", 0.1667, 0.3333, 0.4828], ["N", 0.3333, 0.6667, 0.4828], ["N", 0.3333, 0.1667, 0.4828], ["N", 0.5, 0.5, 0.4828], ["N", 0.6667, 0.8333, 0.4828], ["N", 0.5, 0.0, 0.4828], ["N", 0.6667, 0.3333, 0.4828], ["N", 0.8333, 0.6667, 0.4828], ["N", 0.8333, 0.1667, 0.4828], ["Ga", 0.0, 0.5, 0.4448], ["Ga", 0.1667, 0.8333, 0.4448], ["Ga", 0.0, 0.0, 0.4448], ["Ga", 0.1667, 0.3333, 0.4448], ["Ga", 0.3333, 0.6667, 0.4448], ["Ga", 0.3333, 0.1667, 0.4448], ["Ga", 0.5, 0.5, 0.4448], ["Ga", 0.6667, 0.8333, 0.4448], ["Ga", 0.5, 0.0, 0.4448], ["Ga", 0.6667, 0.3333, 0.4448], ["Ga", 0.8333, 0.6667, 0.4448], ["Ga", 0.8333, 0.1667, 0.4448], ["N", 0.1667, 0.6667, 0.4323], ["N", 0.3333, 1.0, 0.4323], ["N", 0.1667, 0.1667, 0.4323], ["N", 0.3333, 0.5, 0.4323], ["N", 0.5, 0.8333, 0.4323], ["N", 0.5, 0.3333, 0.4323], ["N", 0.6667, 0.6667, 0.4323], ["N", 0.8333, 1.0, 0.4323], ["N", 0.6667, 0.1667, 0.4323], ["N", 0.8333, 0.5, 0.4323], ["N", 0.0, 0.8333, 0.4323], ["N", 1.0, 0.3333, 0.4323], ["Ga", 0.1667, 0.6667, 0.3942], ["Ga", 0.3333, 1.0, 0.3942], ["Ga", 0.1667, 0.1667, 0.3942], ["Ga", 0.3333, 0.5, 0.3942], ["Ga", 0.5, 0.8333, 0.3942], ["Ga", 0.5, 0.3333, 0.3942], ["Ga", 0.6667, 0.6667, 0.3942], ["Ga", 0.8333, 1.0, 0.3942], ["Ga", 0.6667, 0.1667, 0.3942], ["Ga", 0.8333, 0.5, 0.3942], ["Ga", 0.0, 0.8333, 0.3942], ["Ga", 1.0, 0.3333, 0.3942], ["N", 0.0, 0.5, 0.3818], ["N", 0.1667, 0.8333, 0.3818], ["N", 0.0, 0.0, 0.3818], ["N", 0.1667, 0.3333, 0.3818], ["N", 0.3333, 0.6667, 0.3818], ["N", 0.3333, 0.1667, 0.3818], ["N", 0.5, 0.5, 0.3818], ["N", 0.6667, 0.8333, 0.3818], ["N", 0.5, 0.0, 0.3818], ["N", 0.6667, 0.3333, 0.3818], ["N", 0.8333, 0.6667, 0.3818], ["N", 0.8333, 0.1667, 0.3818], ["Ga", 0.0, 0.5, 0.3437], ["Ga", 0.1667, 0.8333, 0.3437], ["Ga", 0.0, 0.0, 0.3437], ["Ga", 0.1667, 0.3333, 0.3437], ["Ga", 0.3333, 0.6667, 0.3437], ["Ga", 0.3333, 0.1667, 0.3437], ["Ga", 0.5, 0.5, 0.3437], ["Ga", 0.6667, 0.8333, 0.3437], ["Ga", 0.5, 0.0, 0.3437], ["Ga", 0.6667, 0.3333, 0.3437], ["Ga", 0.8333, 0.6667, 0.3437], ["Ga", 0.8333, 0.1667, 0.3437], ["N", 0.1667, 0.6667, 0.3313], ["N", 0.3333, 1.0, 0.3313], ["N", 0.1667, 0.1667, 0.3313], ["N", 0.3333, 0.5, 0.3313], ["N", 0.5, 0.8333, 0.3313], ["N", 0.5, 0.3333, 0.3313], ["N", 0.6667, 0.6667, 0.3313], ["N", 0.8333, 1.0, 0.3313], ["N", 0.6667, 0.1667, 0.3313], ["N", 0.8333, 0.5, 0.3313], ["N", 0.0, 0.8333, 0.3313], ["N", 1.0, 0.3333, 0.3313], ["H", 0.3333, 1.0, 0.3114], ["H", 0.1667, 0.1667, 0.3114], ["H", 0.3333, 0.5, 0.3114], ["H", 0.5, 0.8333, 0.3114], ["H", 0.6667, 0.6667, 0.3114], ["H", 0.6667, 0.1667, 0.3114], ["H", 0.8333, 0.5, 0.3114], ["H", 0.0, 0.8333, 0.3114], ["H", 1.0, 0.3333, 0.3114], ["Ga", 0.9943, 0.4975, 0.9999], ["Ga", 0.1647, 0.833, 0.9993], ["Ga", 0.9989, 0.9991, 0.996], ["Ga", 0.166, 0.3318, 0.9991], ["Ga", 0.3294, 0.6654, 0.9999], ["Ga", 0.3313, 0.164, 0.0007], ["Ga", 0.4978, 0.4974, 0.003], ["Ga", 0.6642, 0.8312, 0.0014], ["Ga", 0.5014, 0.0025, 0.0012], ["Ga", 0.6668, 0.3343, 0.9986], ["Ga", 0.8299, 0.6659, 1.0], ["Ga", 0.8346, 0.1644, 0.0005], ["N", 0.1639, 0.6655, 0.0123], ["N", 0.3314, 0.9979, 0.0122], ["N", 0.1657, 0.1666, 0.0123], ["N", 0.3313, 0.5006, 0.0124], ["N", 0.4962, 0.8317, 0.0123], ["N", 0.5004, 0.3312, 0.0127], ["N", 0.6639, 0.6644, 0.0135], ["N", 0.8315, 0.997, 0.0124], ["N", 0.6685, 0.1698, 0.0129], ["N", 0.8298, 0.4991, 0.0127], ["N", 0.9986, 0.8311, 0.0117], ["N", 0.0014, 0.3338, 0.0118], ["Ga", 0.166, 0.6668, 0.0503], ["Ga", 0.3325, 0.9994, 0.0504], ["Ga", 0.1654, 0.166, 0.05], ["Ga", 0.3322, 0.4999, 0.0505], ["Ga", 0.4994, 0.833, 0.0505], ["Ga", 0.5007, 0.3324, 0.0506], ["Ga", 0.6672, 0.6667, 0.0511], ["Ga", 0.8343, 0.9999, 0.0502], ["Ga", 0.6675, 0.1679, 0.0505], ["Ga", 0.8326, 0.4998, 0.0504], ["Ga", 0.9999, 0.8338, 0.0498], ["Ga", 0.0006, 0.3335, 0.0501], ["N", 0.0, 0.5, 0.063], ["N", 0.1667, 0.8333, 0.063], ["N", 0.0, 0.0, 0.063], ["N", 0.1667, 0.3333, 0.063], ["N", 0.3333, 0.6667, 0.063], ["N", 0.3333, 0.1667, 0.063], ["N", 0.5, 0.5, 0.063], ["N", 0.6667, 0.8333, 0.063], ["N", 0.5, 0.0, 0.063], ["N", 0.6667, 0.3333, 0.063], ["N", 0.8333, 0.6667, 0.063], ["N", 0.8333, 0.1667, 0.063], ["Ga", 0.0, 0.5, 0.101], ["Ga", 0.1667, 0.8333, 0.101], ["Ga", 0.0, 0.0, 0.101], ["Ga", 0.1667, 0.3333, 0.101], ["Ga", 0.3333, 0.6667, 0.101], ["Ga", 0.3333, 0.1667, 0.101], ["Ga", 0.5, 0.5, 0.101], ["Ga", 0.6667, 0.8333, 0.101], ["Ga", 0.5, 0.0, 0.101], ["Ga", 0.6667, 0.3333, 0.101], ["Ga", 0.8333, 0.6667, 0.101], ["Ga", 0.8333, 0.1667, 0.101], ["N", 0.1667, 0.6667, 0.1135], ["N", 0.3333, 1.0, 0.1135], ["N", 0.1667, 0.1667, 0.1135], ["N", 0.3333, 0.5, 0.1135], ["N", 0.5, 0.8333, 0.1135], ["N", 0.5, 0.3333, 0.1135], ["N", 0.6667, 0.6667, 0.1135], ["N", 0.8333, 1.0, 0.1135], ["N", 0.6667, 0.1667, 0.1135], ["N", 0.8333, 0.5, 0.1135], ["N", 0.0, 0.8333, 0.1135], ["N", 1.0, 0.3333, 0.1135], ["Ga", 0.1667, 0.6667, 0.1516], ["Ga", 0.3333, 1.0, 0.1516], ["Ga", 0.1667, 0.1667, 0.1516], ["Ga", 0.3333, 0.5, 0.1516], ["Ga", 0.5, 0.8333, 0.1516], ["Ga", 0.5, 0.3333, 0.1516], ["Ga", 0.6667, 0.6667, 0.1516], ["Ga", 0.8333, 1.0, 0.1516], ["Ga", 0.6667, 0.1667, 0.1516], ["Ga", 0.8333, 0.5, 0.1516], ["Ga", 0.0, 0.8333, 0.1516], ["Ga", 1.0, 0.3333, 0.1516], ["N", 0.0, 0.5, 0.164], ["N", 0.1667, 0.8333, 0.164], ["N", 0.0, 0.0, 0.164], ["N", 0.1667, 0.3333, 0.164], ["N", 0.3333, 0.6667, 0.164], ["N", 0.3333, 0.1667, 0.164], ["N", 0.5, 0.5, 0.164], ["N", 0.6667, 0.8333, 0.164], ["N", 0.5, 0.0, 0.164], ["N", 0.6667, 0.3333, 0.164], ["N", 0.8333, 0.6667, 0.164], ["N", 0.8333, 0.1667, 0.164], ["Ga", 0.0, 0.5, 0.2021], ["Ga", 0.1667, 0.8333, 0.2021], ["Ga", 0.0, 0.0, 0.2021], ["Ga", 0.1667, 0.3333, 0.2021], ["Ga", 0.3333, 0.6667, 0.2021], ["Ga", 0.3333, 0.1667, 0.2021], ["Ga", 0.5, 0.5, 0.2021], ["Ga", 0.6667, 0.8333, 0.2021], ["Ga", 0.5, 0.0, 0.2021], ["Ga", 0.6667, 0.3333, 0.2021], ["Ga", 0.8333, 0.6667, 0.2021], ["Ga", 0.8333, 0.1667, 0.2021], ["N", 0.1667, 0.6667, 0.2145], ["N", 0.3333, 1.0, 0.2145], ["N", 0.1667, 0.1667, 0.2145], ["N", 0.3333, 0.5, 0.2145], ["N", 0.5, 0.8333, 0.2145], ["N", 0.5, 0.3333, 0.2145], ["N", 0.6667, 0.6667, 0.2145], ["N", 0.8333, 1.0, 0.2145], ["N", 0.6667, 0.1667, 0.2145], ["N", 0.8333, 0.5, 0.2145], ["N", 0.0, 0.8333, 0.2145], ["N", 1.0, 0.3333, 0.2145], ["H", 0.3333, 1.0, 0.2344], ["H", 0.1667, 0.1667, 0.2344], ["H", 0.3333, 0.5, 0.2344], ["H", 0.5, 0.8333, 0.2344], ["H", 0.6667, 0.6667, 0.2344], ["H", 0.6667, 0.1667, 0.2344], ["H", 0.8333, 0.5, 0.2344], ["H", 0.0, 0.8333, 0.2344], ["H", 1.0, 0.3333, 0.2344], ["O", 0.3848, 0.5875, 0.8674], ["Ba", 0.498, 0.8387, 0.9321], ["Ge", 0.5742, 0.232, 0.8464], ["O", 0.3365, 0.1565, 0.579], ["Ge", 0.8311, 0.5083, 0.9487], ["O", 0.4859, 0.8221, 0.8085], ["O", 0.5577, 0.3696, 0.8595], ["Ba", 0.3557, 0.6923, 0.7676], ["O", 0.6536, 0.8125, 0.5809], ["O", 0.9846, 0.1867, 0.6265], ["O", 0.6469, 0.5696, 0.6968], ["O", 0.8565, 0.504, 0.6269], ["Ba", 0.3556, 0.4139, 0.8323], ["N", 0.8441, 0.5567, 0.9141], ["Ge", 0.1082, 0.2639, 0.781], ["N", 0.0683, 0.8223, 0.7525], ["O", 0.3278, 0.7057, 0.6648], ["Ba", 0.9742, 0.9942, 0.8391], ["Ge", 0.6309, 0.8021, 0.8163], ["O", 0.996, 0.5111, 0.5814], ["O", 0.4906, 0.4861, 0.9652], ["O", 0.7557, 0.272, 0.8426], ["Ba", 0.9928, 0.368, 0.7327], ["Ge", 0.1493, 0.662, 0.9521], ["O", 0.5083, 0.0895, 0.8679], ["N", 0.9738, 0.4051, 0.8849], ["Ge", 0.5064, 0.6636, 0.5945], ["Ba", 0.7037, 0.175, 0.6187], ["O", 0.6918, 0.3495, 0.5821], ["O", 0.2329, 0.5643, 0.7166], ["N", 0.0245, 0.5146, 0.8277], ["Ba", 0.799, 0.0912, 0.8846], ["Ge", 0.1363, 0.8748, 0.7211], ["O", 0.0633, 0.5811, 0.7719], ["O", 0.0556, 0.6972, 0.8714], ["O", 0.4284, 0.8457, 0.7131], ["Ge", 0.3624, 0.0234, 0.592], ["O", 0.6852, 0.879, 0.8476], ["O", 0.8517, 0.2983, 0.6843], ["O", 0.1791, 0.823, 0.8245], ["O", 0.8393, 0.65, 0.5809], ["Ba", 0.5536, 0.2796, 0.9073], ["N", 0.6861, 0.3337, 0.9604], ["O", 0.6339, 0.037, 0.6641], ["O", 0.5918, 0.1467, 0.7121], ["N", 0.5924, 0.6227, 0.8121], ["O", 0.3148, 0.0235, 0.7223], ["Ba", 0.8992, 0.9573, 0.7513], ["Ba", 0.3802, 0.0048, 0.6685], ["O", 0.1619, 0.3221, 0.5823], ["Ba", 0.344, 0.3023, 0.6164], ["O", 0.1695, 0.8243, 0.9623], ["N", 0.1069, 0.7876, 0.667], ["Ba", 0.0377, 0.9057, 0.9238], ["Ba", 0.8426, 0.8261, 0.6126], ["Ge", 0.026, 0.6796, 0.8365], ["O", 0.5278, 0.0228, 0.9657], ["O", 0.6546, 0.1177, 0.9205], ["Ge", 0.685, 0.1693, 0.9532], ["Ge", 0.46, 0.0009, 0.7298], ["O", 0.9403, 0.9674, 0.8885], ["Ba", 0.1733, 0.6564, 0.6203], ["Ba", 0.6753, 0.6519, 0.8736], ["N", 0.2194, 0.4525, 0.7905], ["Ge", 0.8409, 0.5021, 0.5934], ["N", 0.9887, 0.5174, 0.963], ["Ba", 0.2781, 0.0156, 0.7913], ["Ba", 0.3738, 0.8103, 0.8539], ["O", 0.146, 0.1523, 0.7998], ["Ba", 0.6042, 0.7544, 0.6763], ["Ge", 0.3359, 0.3228, 0.9524], ["O", 0.1952, 0.3398, 0.963], ["O", 0.0506, 0.952, 0.704], ["Ge", 0.053, 0.4536, 0.7963], ["O", 0.2094, 0.8611, 0.5847], ["N", 0.7974, 0.6444, 0.9629], ["O", 0.8763, 0.5258, 0.7302], ["O", 0.826, 0.1561, 0.9648], ["N", 0.1357, 0.7572, 0.6943], ["O", 0.8511, 0.1739, 0.58], ["Ba", 0.6895, 0.1079, 0.8001], ["O", 0.4921, 0.5069, 0.5817], ["O", 0.4156, 0.0873, 0.6233], ["Ge", 0.9431, 0.3667, 0.8509], ["O", 0.5964, 0.6594, 0.9202], ["O", 0.6372, 0.7895, 0.9661], ["O", 0.0996, 0.2074, 0.7482], ["O", 0.1574, 0.6585, 0.917], ["O", 0.886, 0.8831, 0.6605], ["O", 0.5089, 0.0192, 0.5801], ["Ge", 0.7196, 0.1289, 0.6923], ["Ge", 0.9877, 0.5644, 0.8966], ["N", 0.7856, 0.6008, 0.7732], ["O", 0.0003, 0.0281, 0.582], ["Ge", 0.2701, 0.7008, 0.6963], ["O", 0.503, 0.1847, 0.8151], ["O", 0.3395, 0.1786, 0.9648], ["N", 0.9424, 0.2763, 0.7833], ["O", 0.3032, 0.664, 0.9629], ["O", 0.3435, 0.3129, 0.919], ["O", 0.5423, 0.6641, 0.6272], ["Ge", 0.9469, 0.6358, 0.7579], ["Ba", 0.8527, 0.5491, 0.6793], ["O", 0.4827, 0.9938, 0.7621], ["Ge", 0.0539, 0.9205, 0.6694], ["Ge", 0.7578, 0.6371, 0.8053], ["Ba", 0.2243, 0.4467, 0.9025], ["O", 0.7723, 0.9135, 0.7951], ["O", 0.3546, 0.6667, 0.5839], ["Ge", 0.0016, 0.1816, 0.5933], ["Ge", 0.6439, 0.6474, 0.9515], ["Ba", 0.0153, 0.1744, 0.6748], ["N", 0.8727, 0.6954, 0.8321], ["Ba", 0.6084, 0.4387, 0.7358], ["O", 0.9885, 0.2377, 0.8461], ["O", 0.1797, 0.0846, 0.6568], ["O", 0.7968, 0.0486, 0.7094]]}, "definitions": "The barrier for holes is the channel's valence edge less the insulator's, and that for electrons is the insulator's conduction edge less the channel's. By our own rule, the glass's valence edge passes over one filled level for every 20 anions, which in oxides usually puts it 0.2 to 0.7 eV under the highest, and with nitrogen can put it further. Its conduction edge passes over up to as many empty levels that are spread over fewer than ten atoms.", "notes_on_the_results": {"why_null": "Most of this design's stacks have no gap, so charge can cross their interfaces and pin the line-up. The mean barriers are left null, as are those of each stack with no gap."}, "run_times": ["r²SCAN and HSE06 on the channel's crystal (4 atoms): 11 s on 16 vCPUs (Intel Xeon).", "melt, quench and vibrations of the glass with PET-MAD, 6 runs (104 atoms): 1,590 to 1,900 s each on 4 vCPUs (AMD EPYC).", "r²SCAN relaxation of the glass in the DFT code, 5 runs (104 atoms): 403 to 1,474 s each on 16 vCPUs (AMD EPYC, Intel Xeon).", "levels of the glass in the DFT code, once with HSE06 and twice with dielectric-dependent PBE0, 5 runs (104 atoms): 392 to 840 s each on 16 vCPUs (AMD EPYC, Intel Xeon).", "r²SCAN relaxation of the glass in the DFT code, with no result: 1,217 s on 16 vCPUs (Intel Xeon).", "melt and quench of the insulator on the channel with PET-MAD, 10 runs (285 atoms): 791 to 2,849 s each on 16 vCPUs (AMD EPYC, Intel Xeon).", "r²SCAN relaxation of the stack in the DFT code, 10 runs (375 atoms): 544 to 3,599 s each on 16 vCPUs (AMD EPYC, Intel Xeon)."]}